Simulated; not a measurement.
{"series": "on α-cristobalite SiO₂(101) with 4.9 single silanols per nm²: first Si(nPr)L₃ binds at O–H and loses L as HL; and in this step H₂O replaces the grafted group's L with OH, releasing HL", "what_changes": "the ligand L", "about": "These values are gathered from the members' own records, and the series may have further members that aren't given here. A pair of members is compared in the methods that have both. The methods disagree on it if two put it in opposite orders, each by more than any stated margin, and it's otherwise too close to tell if one is within that margin. Signs are counted likewise. A percentage is null where the mean size is within the margin. Agreement between methods doesn't show that they're right.", "quantities": [{"quantity": "the barrier from the lowest earlier minimum on the surface to the saddle, in eV", "methods_and_checks": ["Plane-wave PAW DFT on slabs in the DFT code, with no zero-point terms. A learned potential proposed the structures, r²SCAN+rVV10 converged them, and any other method is a single point on those. This sort of step missed our check against measurements. Against 4 measured apparent activation energies, of silanes with silica's OH and of water with Al–CH₃, with zero-point terms added, r²SCAN+rVV10 was off by 0.27 eV on average (31% of their mean size), and too low in 2. On the same structures the error was 0.26 eV (30%) in HSE06-D3(BJ), 0.28 eV (33%) in rev-vdW-DF2, 0.48 eV (56%) in RPBE. Of 5 differences over 0.3 eV between those cases, r²SCAN+rVV10 had the right sign in 3, and was off by 0.45 eV (55%) on average. One reference was measured in supercritical CO₂, and one is our slope through two measured rates. No barrier of a metal precursor, or on a nitride, was checked. As a rough test of energies, one molecule's ligand exchanges in r²SCAN+rVV10 released this share of a whole cycle's measured heat, which includes the film's condensation: 72% for Al₂O₃. RPBE has no dispersion term, so can put a state that dispersion binds, as it does a large adsorbed molecule, far too high. The methods' agreement is therefore also counted without it. A value “on a cluster” is a hybrid's on the slab, corrected to the named method on a cluster that is cut from it, and so isn't independent of that hybrid's."], "members": [{"member": "Cl", "r²SCAN+rVV10": 0.78, "CCSD(T) on a cluster": 0.86, "HSE06-D3(BJ)": 0.83, "rev-vdW-DF2": 0.82, "RPBE": 0.95, "ωB97M-V": 0.76}, {"member": "OMe", "note": "Its own record lists a doubt.", "r²SCAN+rVV10": 1.3, "CCSD(T) on a cluster": 1.54, "HSE06-D3(BJ)": 1.46, "rev-vdW-DF2": 1.32, "RPBE": 1.59, "ωB97M-V": 1.49}], "agreement": {"margin": 0.03, "all methods but CCSD(T) on a cluster and RPBE": {"on_each_member's_sign": {"agree": 2, "disagree": 0}, "on_each_pair's_order": {"agree": 1, "disagree": 0}}, "all methods": {"on_each_member's_sign": {"agree": 2, "disagree": 0}, "on_each_pair's_order": {"agree": 1, "disagree": 0}}, "HSE06-D3(BJ) against r²SCAN+rVV10": {"on_each_member's_sign": {"agree": 2, "disagree": 0}, "on_each_pair's_order": {"agree": 1, "disagree": 0}, "mean_difference": 0.105, "mean_absolute_difference_as_percent_of_the_mean_size": 10.1, "mean_absolute_difference_in_changes_between_members_as_percent_of_their_mean_size": 21.2}, "rev-vdW-DF2 against r²SCAN+rVV10": {"on_each_member's_sign": {"agree": 2, "disagree": 0}, "on_each_pair's_order": {"agree": 1, "disagree": 0}, "mean_difference": 0.03, "mean_absolute_difference_as_percent_of_the_mean_size": 2.9, "mean_absolute_difference_in_changes_between_members_as_percent_of_their_mean_size": 3.8}, "ωB97M-V against r²SCAN+rVV10": {"on_each_member's_sign": {"agree": 2, "disagree": 0}, "on_each_pair's_order": {"agree": 1, "disagree": 0}, "mean_difference": 0.085, "mean_absolute_difference_as_percent_of_the_mean_size": 10.1, "mean_absolute_difference_in_changes_between_members_as_percent_of_their_mean_size": 40.4}, "CCSD(T) on a cluster against r²SCAN+rVV10": {"on_each_member's_sign": {"agree": 2, "disagree": 0}, "on_each_pair's_order": {"agree": 1, "disagree": 0}, "mean_difference": 0.16, "mean_absolute_difference_as_percent_of_the_mean_size": 15.4, "mean_absolute_difference_in_changes_between_members_as_percent_of_their_mean_size": 30.8}, "RPBE against r²SCAN+rVV10": {"on_each_member's_sign": {"agree": 2, "disagree": 0}, "on_each_pair's_order": {"agree": 1, "disagree": 0}, "mean_difference": 0.23, "mean_absolute_difference_as_percent_of_the_mean_size": 22.1, "mean_absolute_difference_in_changes_between_members_as_percent_of_their_mean_size": 23.1}}}, {"quantity": "the largest rise on the whole way from the reactants to the products, any desorption included, in eV", "methods_and_checks": ["Plane-wave PAW DFT on slabs in the DFT code, with no zero-point terms. A learned potential proposed the structures, r²SCAN+rVV10 converged them, and any other method is a single point on those. This sort of step missed our check against measurements. Against 4 measured apparent activation energies, of silanes with silica's OH and of water with Al–CH₃, with zero-point terms added, r²SCAN+rVV10 was off by 0.27 eV on average (31% of their mean size), and too low in 2. On the same structures the error was 0.26 eV (30%) in HSE06-D3(BJ), 0.28 eV (33%) in rev-vdW-DF2, 0.48 eV (56%) in RPBE. Of 5 differences over 0.3 eV between those cases, r²SCAN+rVV10 had the right sign in 3, and was off by 0.45 eV (55%) on average. One reference was measured in supercritical CO₂, and one is our slope through two measured rates. No barrier of a metal precursor, or on a nitride, was checked. As a rough test of energies, one molecule's ligand exchanges in r²SCAN+rVV10 released this share of a whole cycle's measured heat, which includes the film's condensation: 72% for Al₂O₃. RPBE has no dispersion term, so can put a state that dispersion binds, as it does a large adsorbed molecule, far too high. The methods' agreement is therefore also counted without it. A value “on a cluster” is a hybrid's on the slab, corrected to the named method on a cluster that is cut from it, and so isn't independent of that hybrid's."], "members": [{"member": "Cl", "r²SCAN+rVV10": 0.78, "CCSD(T) on a cluster": 0.86, "HSE06-D3(BJ)": 0.83, "rev-vdW-DF2": 0.82, "RPBE": 0.95, "ωB97M-V": 0.76}, {"member": "OMe", "note": "Its own record lists a doubt.", "r²SCAN+rVV10": 1.3, "CCSD(T) on a cluster": 1.54, "HSE06-D3(BJ)": 1.46, "rev-vdW-DF2": 1.32, "RPBE": 1.59, "ωB97M-V": 1.49}], "agreement": {"margin": 0.03, "all methods but CCSD(T) on a cluster and RPBE": {"on_each_member's_sign": {"agree": 2, "disagree": 0}, "on_each_pair's_order": {"agree": 1, "disagree": 0}}, "all methods": {"on_each_member's_sign": {"agree": 2, "disagree": 0}, "on_each_pair's_order": {"agree": 1, "disagree": 0}}, "HSE06-D3(BJ) against r²SCAN+rVV10": {"on_each_member's_sign": {"agree": 2, "disagree": 0}, "on_each_pair's_order": {"agree": 1, "disagree": 0}, "mean_difference": 0.105, "mean_absolute_difference_as_percent_of_the_mean_size": 10.1, "mean_absolute_difference_in_changes_between_members_as_percent_of_their_mean_size": 21.2}, "rev-vdW-DF2 against r²SCAN+rVV10": {"on_each_member's_sign": {"agree": 2, "disagree": 0}, "on_each_pair's_order": {"agree": 1, "disagree": 0}, "mean_difference": 0.03, "mean_absolute_difference_as_percent_of_the_mean_size": 2.9, "mean_absolute_difference_in_changes_between_members_as_percent_of_their_mean_size": 3.8}, "ωB97M-V against r²SCAN+rVV10": {"on_each_member's_sign": {"agree": 2, "disagree": 0}, "on_each_pair's_order": {"agree": 1, "disagree": 0}, "mean_difference": 0.085, "mean_absolute_difference_as_percent_of_the_mean_size": 10.1, "mean_absolute_difference_in_changes_between_members_as_percent_of_their_mean_size": 40.4}, "CCSD(T) on a cluster against r²SCAN+rVV10": {"on_each_member's_sign": {"agree": 2, "disagree": 0}, "on_each_pair's_order": {"agree": 1, "disagree": 0}, "mean_difference": 0.16, "mean_absolute_difference_as_percent_of_the_mean_size": 15.4, "mean_absolute_difference_in_changes_between_members_as_percent_of_their_mean_size": 30.8}, "RPBE against r²SCAN+rVV10": {"on_each_member's_sign": {"agree": 2, "disagree": 0}, "on_each_pair's_order": {"agree": 1, "disagree": 0}, "mean_difference": 0.23, "mean_absolute_difference_as_percent_of_the_mean_size": 22.1, "mean_absolute_difference_in_changes_between_members_as_percent_of_their_mean_size": 23.1}}}, {"quantity": "the saddle's energy from the gas, in eV", "methods_and_checks": ["Plane-wave PAW DFT on slabs in the DFT code, with no zero-point terms. A learned potential proposed the structures, r²SCAN+rVV10 converged them, and any other method is a single point on those. This sort of step missed our check against measurements. Against 4 measured apparent activation energies, of silanes with silica's OH and of water with Al–CH₃, with zero-point terms added, r²SCAN+rVV10 was off by 0.27 eV on average (31% of their mean size), and too low in 2. On the same structures the error was 0.26 eV (30%) in HSE06-D3(BJ), 0.28 eV (33%) in rev-vdW-DF2, 0.48 eV (56%) in RPBE. Of 5 differences over 0.3 eV between those cases, r²SCAN+rVV10 had the right sign in 3, and was off by 0.45 eV (55%) on average. One reference was measured in supercritical CO₂, and one is our slope through two measured rates. No barrier of a metal precursor, or on a nitride, was checked. As a rough test of energies, one molecule's ligand exchanges in r²SCAN+rVV10 released this share of a whole cycle's measured heat, which includes the film's condensation: 72% for Al₂O₃. RPBE has no dispersion term, so can put a state that dispersion binds, as it does a large adsorbed molecule, far too high. The methods' agreement is therefore also counted without it. A value “on a cluster” is a hybrid's on the slab, corrected to the named method on a cluster that is cut from it, and so isn't independent of that hybrid's."], "members": [{"member": "Cl", "r²SCAN+rVV10": 0.04, "CCSD(T) on a cluster": 0.19, "HSE06-D3(BJ)": 0.1, "rev-vdW-DF2": 0.12, "RPBE": 0.5, "ωB97M-V": 0.08}, {"member": "OMe", "note": "Its own record lists a doubt.", "r²SCAN+rVV10": 0.55, "CCSD(T) on a cluster": 0.88, "HSE06-D3(BJ)": 0.75, "rev-vdW-DF2": 0.62, "RPBE": 1.26, "ωB97M-V": 0.83}], "agreement": {"margin": 0.03, "all methods but CCSD(T) on a cluster and RPBE": {"on_each_member's_sign": {"agree": 2, "disagree": 0}, "on_each_pair's_order": {"agree": 1, "disagree": 0}}, "all methods": {"on_each_member's_sign": {"agree": 2, "disagree": 0}, "on_each_pair's_order": {"agree": 1, "disagree": 0}}, "HSE06-D3(BJ) against r²SCAN+rVV10": {"on_each_member's_sign": {"agree": 2, "disagree": 0}, "on_each_pair's_order": {"agree": 1, "disagree": 0}, "mean_difference": 0.13, "mean_absolute_difference_as_percent_of_the_mean_size": 44.1, "mean_absolute_difference_in_changes_between_members_as_percent_of_their_mean_size": 27.5}, "rev-vdW-DF2 against r²SCAN+rVV10": {"on_each_member's_sign": {"agree": 2, "disagree": 0}, "on_each_pair's_order": {"agree": 1, "disagree": 0}, "mean_difference": 0.075, "mean_absolute_difference_as_percent_of_the_mean_size": 25.4, "mean_absolute_difference_in_changes_between_members_as_percent_of_their_mean_size": 2.0}, "ωB97M-V against r²SCAN+rVV10": {"on_each_member's_sign": {"agree": 2, "disagree": 0}, "on_each_pair's_order": {"agree": 1, "disagree": 0}, "mean_difference": 0.16, "mean_absolute_difference_as_percent_of_the_mean_size": 54.2, "mean_absolute_difference_in_changes_between_members_as_percent_of_their_mean_size": 47.1}, "CCSD(T) on a cluster against r²SCAN+rVV10": {"on_each_member's_sign": {"agree": 2, "disagree": 0}, "on_each_pair's_order": {"agree": 1, "disagree": 0}, "mean_difference": 0.24, "mean_absolute_difference_as_percent_of_the_mean_size": 81.4, "mean_absolute_difference_in_changes_between_members_as_percent_of_their_mean_size": 35.3}, "RPBE against r²SCAN+rVV10": {"on_each_member's_sign": {"agree": 2, "disagree": 0}, "on_each_pair's_order": {"agree": 1, "disagree": 0}, "mean_difference": 0.585, "mean_absolute_difference_as_percent_of_the_mean_size": 198.3, "mean_absolute_difference_in_changes_between_members_as_percent_of_their_mean_size": 49.0}}}, {"quantity": "the adsorption energy, in eV", "methods_and_checks": ["Plane-wave PAW DFT on slabs in the DFT code, with no zero-point terms. A learned potential proposed the structures, r²SCAN+rVV10 converged them, and any other method is a single point on those. This sort of step missed our check against measurements. Against 4 measured apparent activation energies, of silanes with silica's OH and of water with Al–CH₃, with zero-point terms added, r²SCAN+rVV10 was off by 0.27 eV on average (31% of their mean size), and too low in 2. On the same structures the error was 0.26 eV (30%) in HSE06-D3(BJ), 0.28 eV (33%) in rev-vdW-DF2, 0.48 eV (56%) in RPBE. Of 5 differences over 0.3 eV between those cases, r²SCAN+rVV10 had the right sign in 3, and was off by 0.45 eV (55%) on average. One reference was measured in supercritical CO₂, and one is our slope through two measured rates. No barrier of a metal precursor, or on a nitride, was checked. As a rough test of energies, one molecule's ligand exchanges in r²SCAN+rVV10 released this share of a whole cycle's measured heat, which includes the film's condensation: 72% for Al₂O₃. RPBE has no dispersion term, so can put a state that dispersion binds, as it does a large adsorbed molecule, far too high. The methods' agreement is therefore also counted without it. A value “on a cluster” is a hybrid's on the slab, corrected to the named method on a cluster that is cut from it, and so isn't independent of that hybrid's."], "members": [{"member": "Cl", "r²SCAN+rVV10": -0.74, "CCSD(T) on a cluster": -0.67, "HSE06-D3(BJ)": -0.73, "rev-vdW-DF2": -0.7, "RPBE": -0.45, "ωB97M-V": -0.68}, {"member": "OMe", "note": "Its own record lists a doubt.", "r²SCAN+rVV10": -0.75, "CCSD(T) on a cluster": -0.66, "HSE06-D3(BJ)": -0.71, "rev-vdW-DF2": -0.69, "RPBE": -0.33, "ωB97M-V": -0.66}], "agreement": {"margin": 0.03, "all methods but CCSD(T) on a cluster and RPBE": {"on_each_member's_sign": {"agree": 2, "disagree": 0}, "on_each_pair's_order": {"agree": 0, "disagree": 0, "too_close_to_tell": 1}}, "all methods": {"on_each_member's_sign": {"agree": 2, "disagree": 0}, "on_each_pair's_order": {"agree": 0, "disagree": 0, "too_close_to_tell": 1}}, "HSE06-D3(BJ) against r²SCAN+rVV10": {"on_each_member's_sign": {"agree": 2, "disagree": 0}, "on_each_pair's_order": {"agree": 0, "disagree": 0, "too_close_to_tell": 1}, "mean_difference": 0.025, "mean_absolute_difference_as_percent_of_the_mean_size": 3.4, "mean_absolute_difference_in_changes_between_members_as_percent_of_their_mean_size": null}, "rev-vdW-DF2 against r²SCAN+rVV10": {"on_each_member's_sign": {"agree": 2, "disagree": 0}, "on_each_pair's_order": {"agree": 0, "disagree": 0, "too_close_to_tell": 1}, "mean_difference": 0.05, "mean_absolute_difference_as_percent_of_the_mean_size": 6.7, "mean_absolute_difference_in_changes_between_members_as_percent_of_their_mean_size": null}, "ωB97M-V against r²SCAN+rVV10": {"on_each_member's_sign": {"agree": 2, "disagree": 0}, "on_each_pair's_order": {"agree": 0, "disagree": 0, "too_close_to_tell": 1}, "mean_difference": 0.075, "mean_absolute_difference_as_percent_of_the_mean_size": 10.1, "mean_absolute_difference_in_changes_between_members_as_percent_of_their_mean_size": null}, "CCSD(T) on a cluster against r²SCAN+rVV10": {"on_each_member's_sign": {"agree": 2, "disagree": 0}, "on_each_pair's_order": {"agree": 0, "disagree": 0, "too_close_to_tell": 1}, "mean_difference": 0.08, "mean_absolute_difference_as_percent_of_the_mean_size": 10.7, "mean_absolute_difference_in_changes_between_members_as_percent_of_their_mean_size": null}, "RPBE against r²SCAN+rVV10": {"on_each_member's_sign": {"agree": 2, "disagree": 0}, "on_each_pair's_order": {"agree": 0, "disagree": 0, "too_close_to_tell": 1}, "mean_difference": 0.355, "mean_absolute_difference_as_percent_of_the_mean_size": 47.7, "mean_absolute_difference_in_changes_between_members_as_percent_of_their_mean_size": null}}}, {"quantity": "the reaction energy, in eV", "methods_and_checks": ["Plane-wave PAW DFT on slabs in the DFT code, with no zero-point terms. A learned potential proposed the structures, r²SCAN+rVV10 converged them, and any other method is a single point on those. This sort of step missed our check against measurements. Against 4 measured apparent activation energies, of silanes with silica's OH and of water with Al–CH₃, with zero-point terms added, r²SCAN+rVV10 was off by 0.27 eV on average (31% of their mean size), and too low in 2. On the same structures the error was 0.26 eV (30%) in HSE06-D3(BJ), 0.28 eV (33%) in rev-vdW-DF2, 0.48 eV (56%) in RPBE. Of 5 differences over 0.3 eV between those cases, r²SCAN+rVV10 had the right sign in 3, and was off by 0.45 eV (55%) on average. One reference was measured in supercritical CO₂, and one is our slope through two measured rates. No barrier of a metal precursor, or on a nitride, was checked. As a rough test of energies, one molecule's ligand exchanges in r²SCAN+rVV10 released this share of a whole cycle's measured heat, which includes the film's condensation: 72% for Al₂O₃. RPBE has no dispersion term, so can put a state that dispersion binds, as it does a large adsorbed molecule, far too high. The methods' agreement is therefore also counted without it. A value “on a cluster” is a hybrid's on the slab, corrected to the named method on a cluster that is cut from it, and so isn't independent of that hybrid's."], "members": [{"member": "Cl", "note": "In RPBE another of its products lies lower.", "r²SCAN+rVV10": -0.37, "HSE06-D3(BJ)": -0.27, "rev-vdW-DF2": -0.33, "RPBE": -0.22, "ωB97M-V": -0.36}, {"member": "OMe", "note": "Its own record lists a doubt.", "r²SCAN+rVV10": -0.04, "HSE06-D3(BJ)": -0.03, "rev-vdW-DF2": -0.02, "RPBE": -0.16, "ωB97M-V": -0.02}], "agreement": {"margin": 0.03, "all methods but RPBE": {"on_each_member's_sign": {"agree": 1, "disagree": 0, "too_close_to_tell": 1}, "on_each_pair's_order": {"agree": 1, "disagree": 0}}, "all methods": {"on_each_member's_sign": {"agree": 1, "disagree": 0, "too_close_to_tell": 1}, "on_each_pair's_order": {"agree": 1, "disagree": 0}}, "HSE06-D3(BJ) against r²SCAN+rVV10": {"on_each_member's_sign": {"agree": 1, "disagree": 0, "too_close_to_tell": 1}, "on_each_pair's_order": {"agree": 1, "disagree": 0}, "mean_difference": 0.055, "mean_absolute_difference_as_percent_of_the_mean_size": 26.8, "mean_absolute_difference_in_changes_between_members_as_percent_of_their_mean_size": 27.3}, "rev-vdW-DF2 against r²SCAN+rVV10": {"on_each_member's_sign": {"agree": 1, "disagree": 0, "too_close_to_tell": 1}, "on_each_pair's_order": {"agree": 1, "disagree": 0}, "mean_difference": 0.03, "mean_absolute_difference_as_percent_of_the_mean_size": 14.6, "mean_absolute_difference_in_changes_between_members_as_percent_of_their_mean_size": 6.1}, "ωB97M-V against r²SCAN+rVV10": {"on_each_member's_sign": {"agree": 1, "disagree": 0, "too_close_to_tell": 1}, "on_each_pair's_order": {"agree": 1, "disagree": 0}, "mean_difference": 0.015, "mean_absolute_difference_as_percent_of_the_mean_size": 7.3, "mean_absolute_difference_in_changes_between_members_as_percent_of_their_mean_size": 3.0}, "RPBE against r²SCAN+rVV10": {"on_each_member's_sign": {"agree": 2, "disagree": 0}, "on_each_pair's_order": {"agree": 1, "disagree": 0}, "mean_difference": 0.015, "mean_absolute_difference_as_percent_of_the_mean_size": 65.9, "mean_absolute_difference_in_changes_between_members_as_percent_of_their_mean_size": 81.8}}}]}